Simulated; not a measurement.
{"formula": "MnCl2", "space_group": "R-3m", "property": "an error bar on a formation energy", "method": {"name": "BEEF-vdW's ensemble, starting from the crystal as relaxed in r²SCAN+U+rVV10 (U = 1.7 eV on Mn)", "program": "VASP 6.6.1", "settings": {"compare": "elements"}, "run_in": "BEEF-vdW", "as_run": ["Energies in BEEF-vdW, by VASP. Each spread is one standard deviation over its ensemble of functionals, with the structures and densities held.", "The crystal was relaxed again in BEEF-vdW, from its ground state's magnetic order, and its volume grew by 9.6%."], "by_quantity": ["formation energy: BEEF-vdW, with its ensemble's spread"], "in_general": "The crystal, its elements and competing phases are relaxed in BEEF-vdW, which has an ensemble of variants (Wellendorff et al., 2012). All variants are GGAs with the same dispersion, so their spread misses shared errors. Of our 124 nonmagnetic compounds, 65% had a measured enthalpy within one spread. BEEF-vdW's formation enthalpies averaged 0.18 eV per atom too shallow for insulators, 0.12 for carbides, nitrides and borides, and about right for intermetallics. VASP gives the energies, their parts, forces and stresses, and ASE makes the ensemble's members from the parts. Our own scripts step the structures to their minima, take differences between phases, and work out the members' spread and shares."}, "notes": ["Energies in BEEF-vdW, by VASP. Each spread is one standard deviation over its ensemble of functionals, with the structures and densities held.", "It wasn't set against any competing phase.", "BEEF-vdW is run without the Hubbard U that the ground state had on Mn, so a partly filled shell's gap may shrink or close.", "All the ensemble's functionals are GGAs, so its spread leaves out what a U or exact exchange would do to d or f electrons with moments. Our 124 test compounds had no moments."], "caution": "Some of these results are doubtful; see the notes after them.", "structure": {"cell": {"a": 3.692, "c": 17.426}, "sites": [["Mn", "3a", 0, 0, 0], ["Cl", "6c", 0, 0, 0.2536]], "relaxed_in": "r²SCAN+U+rVV10 (U = 1.7 eV on Mn)", "starting_structure": "a calculated one from the Alexandria database"}, "values": {"formation_energy_in_BEEF-vdW_in_eV_per_atom": "-1.35 (relaxed again to a volume 10% larger than its ground state's)", "spread_of_the_formation_energy_over_BEEF-vdW's_ensemble_in_eV_per_atom": "0.242 (relaxed again to a volume 10% larger than its ground state's)"}, "notes_on_the_results": {"notes": ["The crystal was relaxed again in BEEF-vdW, from its ground state's magnetic order, and its volume grew by 9.6%.", "Formation energy: −1.350 eV per atom, with a spread of 0.242, from α-Mn (space group I-43m, taken as ferrimagnetic, unlike the real metal) and Cl₂ molecules.", "In BEEF-vdW the crystal relaxed again to a volume 10% larger than its ground state's. So a difference from a value for the ground state's structure may be partly the structure's."], "on_the_method": {"uncertainty_of_the_calculation": {"formation energy": "0.24 eV per atom"}}}, "run_times": {"this_calculation": ["VASP, BEEF-vdW single point (6 atoms, 49 k-points, spin-polarised, light settings): 33 s on 16 vCPUs (Intel Xeon).", "The learned potential PET-OMat, finite-difference Hessian to precondition DFT's relaxation, 2 runs (6 atoms): 11 to 12 s each on 4 vCPUs (AMD EPYC).", "VASP, BEEF-vdW relaxation, 2 runs (6 atoms, spin-polarised): 2.2 min (49 k-points, 5 steps) and 2.4 min (128 k-points, 3 steps) on 16 vCPUs (Intel Xeon).", "VASP, BEEF-vdW single point with its error ensemble, 2 runs: 75 s (6 atoms, 128 k-points, spin-polarised) and 2.6 min (2 atoms, 1 k-point) on 16 vCPUs (Intel Xeon).", "VASP, BEEF-vdW single point with its error ensemble (29 atoms, 6×6×6 k-mesh, spin-polarised): 30 min on 32 vCPUs (AMD EPYC).", "Together these used 18 vCPU-hours."]}}